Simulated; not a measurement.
{"formula": "Pt3In", "space_group": "Pm-3m", "property": "electron–phonon coupling and superconductivity", "method": {"name": "Harmonic phonons and their coupling to the electrons by linear response in r²SCAN, without spin–orbit coupling, and then the isotropic Eliashberg equations, with an assumed μ* of 0.13, the conventional value (arXiv:cond-mat/9604124), which we take at the phonons' root mean square energy", "program": "dft", "known_error": "In our tests on 39 superconductors it gave 0.3 to 5.5 times the measured transition temperature, and typically 1.3 times, on 20 its λ was typically 1.5 times the value inferred from experiment, and a few metals that hardly superconduct, or don't, got transitions of up to 12 K."}, "notes": ["The mesh of phonons stands for a supercell 12 Å wide. The electrons' smearing of 0.4 eV, with which the phonons were calculated, can hide a weak charge-density wave. For the sums over the Fermi surface, the phonons and their coupling were interpolated onto a much denser mesh.", "Spin–orbit coupling is left out, which may matter with Pt.", "Our own script gets the gap at 0 K, which is Δ and not 2Δ, from the isotropic transition by Mitrović's fit, the coherence length from that gap, and the penetration depth from λ and the plasma energy, as means over directions for a crystal without defects."], "caution": "Some of these results are doubtful; see the notes after them.", "values": {"electron_phonon_coupling_lambda": 0.43, "lambda_by_the_element_that_moves": {"Pt": 0.37, "In": 0.06}, "three_lowest_branches_share_of_lambda_percent": 50, "most_strongly_coupled_share_of_the_zone_that_gives_half_of_lambda_percent": 45, "superconducting_temperature_K": 0.3, "superconducting_temperature_at_other_mu_star_K": {"0.10": 0.64, "0.16": 0.12}, "superconducting_temperature_anisotropic_K": 0.36, "superconducting_temperature_by_mcmillans_formula_K": 0.34, "superconducting_temperature_by_allen_and_dynes_formula_K": 0.35, "superconducting_gap_meV": 0.046, "london_penetration_depth_nm": 47, "coherence_length_nm": 1400, "sommerfeld_coefficient_with_phonon_enhancement_mJ_per_K2_per_mol_of_formula_units": 11, "states_of_both_spins_at_fermi_level_per_eV_per_atom": 0.81, "plasma_energy_eV": 5.0, "root_mean_square_fermi_speed_1e6_m_per_s": 0.44, "coupling_weighted_logarithmic_mean_phonon_energy_meV": 10, "coupling_weighted_root_mean_square_phonon_energy_meV": 11, "lambda_times_mean_square_phonon_energy_meV2": 54, "phonon_energy_below_which_half_of_lambda_lies_meV": 10, "highest_phonon_energy_meV": 23}, "measured": ["Measured: Sommerfeld coefficient 2.07 mJ/(K²·mol of atoms) (Cu3Au type)."], "structure": {"cell": {"a": 4.014}, "sites": [["Pt", "3c", 0, 0.5, 0.5], ["In", "1a", 0, 0, 0]], "relaxed_in": "r²SCAN", "starting_structure": "a measured one from the Crystallography Open Database"}, "ground_state": {"method": "r²SCAN", "program": "dft", "energy_above_hull_meV_per_atom": 0, "magnetic_order": "none"}, "notes_on_the_results": {"notes": ["The anisotropic transition temperature is from equations that let the gap vary over the Fermi surface, and follow the density of states away from the Fermi level. At a quarter of that temperature, the middle 90% of the states at the Fermi level have gaps of 0.043 to 0.065 meV, a spread of 42% of their mean. With a transition under 1 K, that spread is unsure, and isn't among the values.", "With an eighth of the points on the mesh for the Fermi surface, λ comes out within 1%, and the transition within 0.1 K. The full mesh's density of states is within 3% of the converged one. The phonons' own mesh wasn't refined. The phonons were calculated directly at none of the wavevectors that would double the primitive cell, so an instability there could be missed.", "The remaining notes are on the crystal's structure and ground state.", "Learned potentials relaxed some other structures of this formula and put them higher, and DFT didn't calculate them, so one may still be lower."]}, "run_times": {"this_property": ["r²SCAN single point (4 atoms, 128 k-points): 5 s on 4 vCPUs (AMD EPYC).", "r²SCAN relaxation, 2 runs (4 atoms): 4 s (9×9×9 k-mesh, 2 steps) and 7 s (3,456 k-points, 4 steps) on 4 vCPUs (AMD EPYC).", "r²SCAN DFPT electron–phonon coupling with its ground state, Boltzmann resistivity and Eliashberg equations (4 atoms, 9×9×9 k-mesh, 3×3×3 q-mesh, 24×24×24 fine k- and q-mesh): 3.4 min on 16 vCPUs (AMD EPYC).", "Together these used 56 vCPU-minutes."]}}